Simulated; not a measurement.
{"formula": "Cs2Mo3O10", "space_group": "C2/c", "property": "lattice thermal conductivity", "of": {"temperature_K": 300}, "method": {"name": "the phonons' Boltzmann equation with three-phonon, four-phonon and isotope scattering, and wave-like tunnelling between branches, on forces from r²SCAN", "program": "The DFT code, phono3py 4.13 and FourPhonon 1.3, with our own scripts for the force constants", "known_error": "In our tests near 300 K, some in PBEsol, crystals that were too anharmonic for this method or had imaginary modes came out at 0.3 to 4 times the measured value."}, "notes": ["An element's sites are numbered in the order in which the structure lists them.", "Wavevectors q are in the reciprocal axes of the conventional cell.", "The remaining notes are on the crystal's structure and ground state.", "In a wide-gap oxide of Ti, V, Nb, Ta, Mo or W, the gap in r²SCAN is typically 0 to 15% below the measured edge of absorption, by our tests."], "caution": "Some of these results are doubtful; see the notes after them.", "structure": {"cell": {"a": 14.548, "b": 8.536, "c": 9.506, "beta": 97.03}, "sites": [["Cs", "8f", 0.178, 0.0775, 0.1616], ["Mo", "4e", 0, 0.7684, 0.25], ["Mo", "8f", 0.1051, 0.4339, 0.5249], ["O", "8f", 0.0238, 0.4312, 0.904], ["O", "8f", 0.0473, 0.1062, 0.88], ["O", "8f", 0.1159, 0.2934, 0.684], ["O", "8f", 0.1419, 0.3137, 0.3987], ["O", "8f", 0.1927, 0.4355, 0.0789]], "relaxed_in": "r²SCAN", "starting_structure": "a measured one from the Crystallography Open Database"}, "values": {"conductivity_W_per_m_K": null}, "ground_state": {"method": "r²SCAN", "program": "dft", "energy_above_hull_meV_per_atom": 0, "magnetic_order": "none"}, "notes_on_the_results": {"notes": ["The conductivity isn't settled, since the calculation gives its phonons a mean width of 25.0% of their frequencies, counting none as over 100%, which is too wide for the method, whose limit is 8%. That width may be the method's error, since the crystal has stiff bonds, with phonons up to 982 cm⁻¹, and where such bonds swing, as in a molecular ion, this method can overstate four-phonon scattering. Without four-phonon scattering, whose calculated rates are unsure once they are so high, the mean width would be 5.4%. The fitted force constants give no imaginary phonon.", "The solution itself came to 0.47 W/(m K), as a mean over directions. That and the figures below may be far off, and count as no values. In our tests, crystals that were too anharmonic mostly came out at 0.4 to 0.9 times their measured conductivities, but CuI at 4 times. The force constants were fitted to the forces in 70 randomly displaced supercells, with Born charges found by perturbation theory with r²SCAN.", "By direction, the solution came to 0.40 W/(m K) along a, 0.42 along b and 0.58 along c.", "The heat capacity is 1.61 MJ/(m³ K). In displacements as large as classical thermal motion's, the cubic forces are 15% of the harmonic ones. The strongest bonds set that figure, which says little of a loosely held atom. Over all the modes, most of which carry little heat, the phonons' widths are on average 25.0% of their frequencies, and would be 5.4% without four-phonon scattering. Four-phonon collisions make 52% of the scattering of those that carry the heat.", "Half of the heat is carried by phonons below 34 cm⁻¹, and nine tenths below 615, in a spectrum that reaches 982 and whose widest gap runs from 771 to 902. Half is carried by free paths of over 0.92 nm, in modes that hold 1.2% of the heat capacity. Half is carried by phonons that are faster than 1.4 km/s, and half by those that live longer than 0.65 ps. These medians follow whichever modes still carry the heat, so more scattering can raise them.", "By frequency, in steps of 100 cm⁻¹ from zero, the shares of the heat are 64, 3, 6, 4, 3, 7, 9 and 4%, with 2% above 800. By branch, counted from the lowest at each wavevector, the first 6 carry 15, 19, 16, 2, 1 and 1%, and the other 84 together 47%.", "These are the 8 modes with the largest shares of the heat on this mesh of 210 wavevectors, each with its number of equivalent wavevectors, its frequency, speed and lifetime, and their joint share: branch 3 at q = (0, 1/7, 0), ×2, 15 cm⁻¹, 2.6 km/s, 5.6 ps, 3.9%; branch 3 at q = (0, 0, 1/5), ×2, 23 cm⁻¹, 2.9 km/s, 2.8 ps, 3.4%; branch 2 at q = (1/3, 0, 0), ×2, 15 cm⁻¹, 2.1 km/s, 4.4 ps, 3.3%; branch 3 at q = (1/3, 0, 0), ×2, 20 cm⁻¹, 2.4 km/s, 3.2 ps, 2.9%; branch 2 at q = (0, 1/7, 1/5), ×4, 16 cm⁻¹, 1.8 km/s, 2.5 ps, 1.9%; branch 2 at q = (1/3, 1/7, −1/5), ×4, 16 cm⁻¹, 1.4 km/s, 4.2 ps, 1.8%; branch 1 at q = (1/3, 0, −1/5), ×2, 12 cm⁻¹, 1.4 km/s, 6.2 ps, 1.6%; branch 2 at q = (0, 0, 1/5), ×2, 14 cm⁻¹, 1.9 km/s, 2.7 ps, 1.5%. The modes nearest Γ also stand for the longer waves that the mesh misses, so their shares, and those of the lowest frequencies, depend on the mesh. The four-phonon rates are sampled at random, so the lifetime and share of a mode that is scattered mostly that way can be far off.", "It would be 36% higher without four-phonon scattering, the same with one isotope of each element, and the same by relaxation times, which treat every collision as resisting the flow. Tunnelling between modes gives 81% of it, or 0.38 W/(m K), which is left out of the shares of the heat above. Our own correction for the longest sound waves, which phono3py's mesh samples poorly, gives 3% of the conductivity. In grains of 100 nm, whose walls scatter every phonon, it is 0.46 W/(m K), or 98% as much. That includes 0.38 W/(m K) of tunnelling, which was calculated again with the walls' scattering added to the modes' widths. Of the heat in those grains, tunnelling aside, half is carried below 38 cm⁻¹ and nine tenths below 618, and the lowest three branches carry 48%. With tunnelling, the conductivity within such a grain is 0.40 W/(m K) along a, 0.41 along b and 0.58 along c. Tunnelling isn't calculated again for the mean values without four-phonon scattering and with one isotope of each element, but is held at 0.38 W/(m K).", "By the fitted force constants, the lowest optical mode at Γ is 34 cm⁻¹, with 73% of its kinetic energy on Cs, 17% on O and 10% on Mo; and the lowest mode of the waves that double the cell, at the zone-boundary point q = (1, 0, 0), is 20 cm⁻¹, moving the atoms mostly along b, with 49% of its kinetic energy on Mo (32% on Mo2 and 16% on Mo1), 26% on O and 25% on Cs. Under 40 cm⁻¹ the fit can be off by tens of cm⁻¹, and can hide a weak instability. A mode can be low because its atoms are heavy, so these shares needn't show which atom is held most loosely.", "At 300 K its phonons are strongly damped. Heat then also shifts their frequencies, which is left out, and can change the value by a third or more. The widths and the four-phonon share may be too high, and the conductivity too low, since the crystal has stiff bonds, with phonons up to 982 cm⁻¹, and where such bonds swing, as in a molecular ion, this method can overstate four-phonon scattering.", "A separate calculation of its harmonic spectrum, by frozen waves, found no imaginary mode at its own wavevectors."]}, "run_times": {"this_property": ["Drawing of randomly displaced supercells: 3 s on 4 vCPUs (AMD EPYC).", "r²SCAN single point, 72 runs: from 6 s (90 atoms, 2 k-points) to 47 s (150 atoms, 4 k-points) on 16 vCPUs (AMD EPYC), summing to 23 min.", "r²SCAN single point, 2 runs (90 atoms, 1 k-point): 24 s each on 4 vCPUs (AMD EPYC).", "r²SCAN DFPT permittivity and Born charges with their ground state (30 atoms, 18 k-points, further k-points of its own for the field's response): 14 s on 16 vCPUs (AMD EPYC).", "phono3py and FourPhonon, phonon Boltzmann transport with three-phonon scattering and randomly sampled four-phonon processes, after a fit of force constants to given forces (30 atoms, 210 three-phonon q-points): 14 min on 16 vCPUs (AMD EPYC).", "Together these used 10 vCPU-hours."]}}